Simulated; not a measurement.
{"material": "amorphous Dy₀.₆Al₀.₄O₁.₅ on InP", "family": "amorphous insulators on silicon, germanium and other cubic channels", "design": {"channel": "InP", "host": "Dy", "guest": "Al", "share": 0.4, "nitrogen": 0}, "what": "one cell of amorphous Dy₀.₆Al₀.₄O₁.₅", "formula": "Al17Dy25O63", "method": "Quenched from the melt with the learned potential PET-MAD, which also gave the vibrations, and relaxed with its cell in r²SCAN (our DFT code). The gap with vibrations is from one snapshot, so its difference from the gap at rest is noisy. A gap is at Γ. It passes over one filled level for every 20 anions, and up to as many empty ones that are spread over fewer than ten atoms. The optical permittivity is from r²SCAN in VASP.", "check_against_measurements": {"summary": "This method failed its check, against internal photoemission from one group on 12 channels and photoemission from seven groups on silicon. Between channels, a change in the insulator's conduction edge over the channel's valence edge was 0.68 eV off (root mean square), where 0.5 was allowed and predicting no change gives 0.70. A change of insulator was 0.69 eV off for electrons, against 0.64, and 0.87 for holes, against 0.92. Without silica, both were about twice as far off as predicting no change. Against internal photoemission, the conduction edges of insulators other than silica lay 0.5 eV too low on silicon, on average, and 0.5 eV too high on germanium. Barriers for holes were 0.7 eV too high on average, and Al₂O₃'s and HfO₂'s on silicon 0.9 to 2.3 eV too high. Nine of the alloy channels weren't compared, SiGe among them. The channel's gap, which the barrier for electrons subtracts, is unchecked, as are the density, the permittivity and the bonds.", "properties": {}}, "known_limit": "Where our DFT code holds a lanthanide's 4f shell in the core, it uses pslibrary's PAW files with an added f projector. That projector was set by agreement with VASP, so a repeat in VASP isn't wholly independent.", "caveats": ["The learned potential treated Dy as Y. DFT has Dy with its 4f shell in the core, so the edges leave out any 4f levels.", "By our own rule, a cell is partly crystallised if its cations' strongest Bragg peak is over half a perfect crystal's. Glassy ones have 0.15 to 0.4 of it, and some lie between.", "The hybrid's gaps of these glasses can miss those of real films by about 2 eV either way. Silica's is 9.9 eV against a measured 8.9 (Afanas'ev and Stesmans, 2000)."], "quench_ps": 14.1, "partly_crystallised": false, "density_g_cm3": 6.423, "optical_permittivity_zz": 3.377, "gap_ev": {"r2scan": 4.24, "hse06": 5.246, "dielectric_dependent_pbe0": 6.409, "dielectric_dependent_pbe0_with_vibrations": 6.207}, "cations": {"Al": {"anions_around": 4.059, "median_bond_angstrom": 1.771}, "Dy": {"anions_around": 6.48, "median_bond_angstrom": 2.299}}, "largest_force_left_ev_angstrom": 0.023, "structure_from_learned_potential": {"lattice_angstrom": [[11.295, 0.0, 0.0], [0.0, 11.295, 0.0], [0.0, 0.0, 11.295]], "sites_fractional": [["Dy", 0.0502, 0.955, 0.0249], ["O", 0.145, 0.0901, 0.4079], ["Dy", 0.4878, 0.3325, 0.1756], ["Dy", 0.1069, 0.6691, 0.0079], ["Al", 0.2393, 0.8602, 0.8588], ["Dy", 0.4516, 0.5043, 0.3933], ["O", 0.2149, 0.3456, 0.5023], ["Dy", 0.1668, 0.1803, 0.8396], ["Dy", 0.1625, 0.8247, 0.3081], ["O", 0.0213, 0.5114, 0.0886], ["Dy", 0.9437, 0.7636, 0.7574], ["O", 0.7817, 0.1695, 0.8494], ["O", 0.6057, 0.2231, 0.0636], ["O", 0.4794, 0.3057, 0.3735], ["O", 0.6135, 0.6382, 0.6842], ["O", 0.4714, 0.6756, 0.2972], ["O", 0.483, 0.0013, 0.9321], ["Al", 0.3249, 0.4412, 0.9038], ["O", 0.3383, 0.4633, 0.2403], ["O", 0.5589, 0.9214, 0.6838], ["Dy", 0.6091, 0.8163, 0.2524], ["Dy", 0.7159, 0.0377, 0.7061], ["O", 0.9159, 0.0045, 0.4183], ["Al", 0.9139, 0.892, 0.3073], ["Al", 0.4039, 0.7762, 0.4117], ["O", 0.2821, 0.5776, 0.9625], ["Dy", 0.6276, 0.2879, 0.8835], ["O", 0.7167, 0.9013, 0.0138], ["O", 0.7757, 0.913, 0.2508], ["O", 0.0614, 0.5307, 0.4087], ["O", 0.0103, 0.4317, 0.633], ["O", 0.4741, 0.4454, 0.8473], ["Dy", 0.9002, 0.4754, 0.9464], ["O", 0.9514, 0.7904, 0.0677], ["Al", 0.2956, 0.3449, 0.6391], ["O", 0.9036, 0.124, 0.0886], ["Dy", 0.2976, 0.2009, 0.3811], ["Dy", 0.7146, 0.0772, 0.1479], ["Al", 0.9101, 0.1645, 0.939], ["O", 0.5314, 0.8633, 0.4313], ["O", 0.7186, 0.3516, 0.5397], ["O", 0.2598, 0.812, 0.4754], ["Al", 0.1079, 0.5231, 0.718], ["Al", 0.9459, 0.6342, 0.4492], ["O", 0.8067, 0.6676, 0.9105], ["Al", 0.6288, 0.7909, 0.7249], ["O", 0.4993, 0.8248, 0.0931], ["O", 0.7261, 0.4521, 0.0287], ["Al", 0.659, 0.5398, 0.1417], ["O", 0.3253, 0.2124, 0.7085], ["O", 0.7213, 0.6813, 0.1462], ["O", 0.2366, 0.4323, 0.7617], ["O", 0.4267, 0.4194, 0.591], ["Dy", 0.6254, 0.5739, 0.8925], ["Dy", 0.0489, 0.0415, 0.5675], ["O", 0.8553, 0.123, 0.5967], ["O", 0.4192, 0.653, 0.5146], ["O", 0.2468, 0.0087, 0.8178], ["Dy", 0.5445, 0.2554, 0.5539], ["Dy", 0.7625, 0.5336, 0.6162], ["Dy", 0.0056, 0.1508, 0.2776], ["O", 0.2608, 0.8402, 0.0162], ["O", 0.9782, 0.299, 0.8926], ["O", 0.001, 0.0596, 0.8736], ["Dy", 0.7851, 0.3755, 0.363], ["Al", 0.5692, 0.8767, 0.965], ["O", 0.3124, 0.7939, 0.7355], ["O", 0.1909, 0.0937, 0.0466], ["O", 0.0726, 0.1973, 0.6741], ["O", 0.5544, 0.0216, 0.2554], ["O", 0.0372, 0.9535, 0.2268], ["Dy", 0.1414, 0.4834, 0.2346], ["O", 0.7736, 0.8519, 0.7274], ["Al", 0.2361, 0.2275, 0.1057], ["Al", 0.5316, 0.0162, 0.4143], ["O", 0.629, 0.4534, 0.267], ["Al", 0.8027, 0.7651, 0.0377], ["O", 0.9736, 0.7635, 0.3686], ["Al", 0.2051, 0.7774, 0.6162], ["O", 0.7584, 0.4281, 0.7876], ["O", 0.7917, 0.1787, 0.312], ["O", 0.9156, 0.6539, 0.603], ["Dy", 0.9023, 0.2798, 0.7024], ["O", 0.5731, 0.175, 0.7323], ["O", 0.0755, 0.8616, 0.6334], ["Dy", 0.3764, 0.9857, 0.1126], ["O", 0.5641, 0.7583, 0.8661], ["O", 0.1922, 0.623, 0.6375], ["O", 0.9689, 0.3037, 0.4106], ["O", 0.8142, 0.5536, 0.4238], ["Dy", 0.3754, 0.671, 0.1211], ["O", 0.342, 0.8699, 0.2683], ["O", 0.5213, 0.5471, 0.0684], ["Al", 0.0659, 0.3948, 0.4902], ["O", 0.4221, 0.0984, 0.4913], ["O", 0.1877, 0.6703, 0.1942], ["Al", 0.798, 0.1005, 0.4491], ["O", 0.2827, 0.3151, 0.9853], ["O", 0.6532, 0.079, 0.4958], ["O", 0.09, 0.8173, 0.8744], ["Dy", 0.4197, 0.0399, 0.7406], ["O", 0.1426, 0.2808, 0.2179], ["O", 0.0281, 0.5819, 0.8351], ["Dy", 0.3972, 0.6019, 0.6881], ["O", 0.3593, 0.1807, 0.1899]]}, "structure_after_r2scan": {"lattice_angstrom": [[11.365, 0.15, 0.006], [0.15, 11.315, 0.071], [0.006, 0.071, 11.119]], "sites_fractional": [["Dy", 0.054, 0.9538, 0.0211], ["O", 0.1476, 0.0815, 0.406], ["Dy", 0.4788, 0.3311, 0.172], ["Dy", 0.105, 0.6686, 0.0092], ["Al", 0.2387, 0.8595, 0.8563], ["Dy", 0.4576, 0.5023, 0.3918], ["O", 0.216, 0.3425, 0.5045], ["Dy", 0.1618, 0.1786, 0.835], ["Dy", 0.1638, 0.8272, 0.3117], ["O", 0.0239, 0.5103, 0.0893], ["Dy", 0.9427, 0.7611, 0.7565], ["O", 0.7807, 0.1743, 0.8484], ["O", 0.6038, 0.225, 0.0624], ["O", 0.4735, 0.3006, 0.3708], ["O", 0.6125, 0.6418, 0.6817], ["O", 0.4806, 0.6743, 0.2967], ["O", 0.4767, 0.0029, 0.9318], ["Al", 0.3291, 0.4476, 0.9086], ["O", 0.3414, 0.4733, 0.2401], ["O", 0.5602, 0.9269, 0.6827], ["Dy", 0.6099, 0.8172, 0.2517], ["Dy", 0.7165, 0.0386, 0.71], ["O", 0.9193, 0.0034, 0.4164], ["Al", 0.9157, 0.8907, 0.3043], ["Al", 0.4069, 0.7746, 0.4115], ["O", 0.2826, 0.5848, 0.9633], ["Dy", 0.6261, 0.2925, 0.8812], ["O", 0.7123, 0.9025, 0.0148], ["O", 0.7758, 0.9125, 0.2536], ["O", 0.0595, 0.5237, 0.4094], ["O", 0.0118, 0.4305, 0.637], ["O", 0.475, 0.4528, 0.8447], ["Dy", 0.9018, 0.4754, 0.9463], ["O", 0.948, 0.7944, 0.0637], ["Al", 0.2978, 0.3477, 0.642], ["O", 0.9021, 0.1236, 0.0891], ["Dy", 0.2967, 0.1957, 0.3862], ["Dy", 0.7136, 0.0781, 0.1487], ["Al", 0.9088, 0.1648, 0.9378], ["O", 0.5325, 0.8595, 0.4349], ["O", 0.7165, 0.3542, 0.5371], ["O", 0.2637, 0.8135, 0.4781], ["Al", 0.1083, 0.5226, 0.7181], ["Al", 0.9458, 0.6311, 0.4464], ["O", 0.8082, 0.6666, 0.9095], ["Al", 0.6286, 0.7936, 0.7215], ["O", 0.4974, 0.826, 0.0924], ["O", 0.7293, 0.454, 0.0319], ["Al", 0.6555, 0.5395, 0.1442], ["O", 0.3216, 0.2153, 0.7154], ["O", 0.7195, 0.6796, 0.1448], ["O", 0.2382, 0.4333, 0.7673], ["O", 0.4276, 0.4164, 0.5914], ["Dy", 0.6287, 0.5766, 0.8928], ["Dy", 0.0476, 0.0377, 0.5679], ["O", 0.854, 0.1202, 0.5974], ["O", 0.4198, 0.6491, 0.5134], ["O", 0.242, 0.0059, 0.8054], ["Dy", 0.5473, 0.2555, 0.5503], ["Dy", 0.7601, 0.5371, 0.6127], ["Dy", 0.0069, 0.1495, 0.2757], ["O", 0.2557, 0.8512, 0.018], ["O", 0.9774, 0.2972, 0.8902], ["O", 0.9972, 0.0588, 0.8679], ["Dy", 0.7874, 0.3753, 0.3601], ["Al", 0.5671, 0.879, 0.9638], ["O", 0.3114, 0.7851, 0.737], ["O", 0.1845, 0.1061, 0.0399], ["O", 0.0697, 0.1969, 0.6674], ["O", 0.5538, 0.0203, 0.2585], ["O", 0.0375, 0.9534, 0.2238], ["Dy", 0.1462, 0.4853, 0.2374], ["O", 0.7726, 0.8512, 0.7253], ["Al", 0.2364, 0.2306, 0.1083], ["Al", 0.5341, 0.0123, 0.4208], ["O", 0.6242, 0.4492, 0.2688], ["Al", 0.8014, 0.7649, 0.0366], ["O", 0.9766, 0.7607, 0.3665], ["Al", 0.2042, 0.7735, 0.6166], ["O", 0.7582, 0.4314, 0.7863], ["O", 0.7921, 0.1789, 0.3105], ["O", 0.9128, 0.6517, 0.6015], ["Dy", 0.8991, 0.2802, 0.6976], ["O", 0.5711, 0.1774, 0.7336], ["O", 0.0723, 0.8557, 0.6305], ["Dy", 0.3747, 0.9856, 0.1127], ["O", 0.5667, 0.7612, 0.8655], ["O", 0.192, 0.6197, 0.6346], ["O", 0.9676, 0.2968, 0.4182], ["O", 0.8158, 0.5532, 0.4182], ["Dy", 0.375, 0.6741, 0.1251], ["O", 0.344, 0.8622, 0.2676], ["O", 0.5213, 0.5498, 0.0659], ["Al", 0.0656, 0.3876, 0.4936], ["O", 0.425, 0.0959, 0.5005], ["O", 0.1859, 0.6731, 0.1962], ["Al", 0.7992, 0.0976, 0.448], ["O", 0.3028, 0.3271, 0.0048], ["O", 0.6558, 0.0769, 0.4965], ["O", 0.0917, 0.8158, 0.8718], ["Dy", 0.4187, 0.0445, 0.7374], ["O", 0.1445, 0.2824, 0.2244], ["O", 0.0285, 0.583, 0.8363], ["Dy", 0.3987, 0.6003, 0.6907], ["O", 0.3564, 0.1749, 0.1939]]}, "run_times": ["r²SCAN and HSE06 on the channel's crystal in our DFT code (8 atoms): 28 s on 16 vCPUs (AMD EPYC).", "melt, quench and vibrations of the glass with PET-MAD, 6 runs (105 atoms): 849 to 992 s each on 4 vCPUs (Intel Xeon).", "r²SCAN relaxation of the glass in our DFT code, 6 runs (105 atoms): 105 to 225 s each on 16 vCPUs (AMD EPYC).", "levels of the glass in our DFT code, once with HSE06 and twice with dielectric-dependent PBE0, 6 runs (105 atoms): 198 to 584 s each on 16 vCPUs (AMD EPYC, Intel Xeon).", "melt and quench of the insulator on the channel with PET-MAD, 10 runs (250 atoms): 512 to 3,224 s each on 16 vCPUs (AMD EPYC, Intel Xeon).", "r²SCAN relaxation of the stack in our DFT code, 10 runs (250 atoms): 255 to 796 s each on 16 vCPUs (AMD EPYC, Intel Xeon)."]}